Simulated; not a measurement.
{"reaction": "Ag(hfac)(PH3) → Ag(hfac) + PH3", "what": "Loss of PH3 from (hexafluoroacetylacetonato)(phosphine)silver as a neutral molecule, in the gas", "ligands": {"hfac": "hexafluoroacetylacetonato", "PH3": "phosphine"}, "about": "Each species is calculated as one uncharged molecule in vacuum, in its lowest form found, whatever its form in a real solid, liquid or vapour. Molecules are chosen to fill series, and some have never been made.", "series": ["Loss of L from Ag(hfac)L as a neutral molecule, in the gas"], "method": {"program": "The DFT code, in Gaussian basis sets, with all electrons and scalar relativity (X2C).", "structures": "Shapes, conformers and spins were searched with the learned potential OrbMol-v2. The lowest few of each spin were then relaxed in PBE0-D3(BJ), which also gave the harmonic vibrations. That used x2c-TZVPPall on C and H, and the energies' basis on other atoms.", "energies": "Single points on those structures, each with a search for lower electronic states, in x2c-TZVPPall (quadruple zeta from K on) with added diffuse functions, and with no counterpoise correction. Open shells are unrestricted, and so is a singlet where that lowers it. Each species has the spin that is lowest in ωB97M-V, which is the main method. ωB97M(2) is a double hybrid. Its second-order term can fail badly for a partly filled d shell, above all in the first row.", "CCSD(T)": "On restricted Hartree–Fock orbitals, in x2c-TZVPPall, plus MP2's change on going to x2c-QZVPPall with added diffuse functions. Hf to Hg instead have cc-pwCVTZ-PP and cc-pwCVQZ-PP, with core potentials. The valence is correlated, with any shells just under it, and the rest is frozen. It isn't extrapolated to a complete basis.", "thermal_terms": "An ideal gas at 1 bar, of rigid rotors with PBE0-D3(BJ)'s unscaled harmonic vibrations. The entropy of modes under about 100 cm⁻¹ is damped by Grimme's formula. Only one conformer counts, so entropies and free energies of floppy molecules are rough. All the methods share these terms, and the spin–orbit shift.", "charges_and_bond_orders": "Intrinsic charges and spin populations come from the DFT code's own form of intrinsic atomic orbitals, and bond orders are Wiberg–Mayer indices in similar orbitals.", "spin_orbit_coupling": "Its shift is that of self-consistent two-component PBE0, in a triple-zeta basis with spin–orbit core potentials on heavy atoms. A light degenerate radical has its first-order lowering instead, and a free F, Cl or Br atom has its hydride's shift plus that lowering (an atom's from the DFT code's built-in PBE atom)."}, "check_against_measurements": "This reaction counts as unchecked, as the check had too few cases like it. On 25 measured binding enthalpies of neutral ligands (mostly CO on transition metals, and amines and ethers on group 13), ωB97M-V is off by a mean of 13 kJ/mol (12%), and misses the marks that were set beforehand.", "check_of_the_search": "Of 139 random reactions that were searched again, with 2.5 times the effort and other random starts, 0 of 263 species and 2 of 32 saddles came out over 4 kJ/mol lower. The largest fall in a barrier was 41 kJ/mol (13%). The reaction enthalpies moved by a mean of 0.1 kJ/mol (0.04%). That leaves out 1 whose repeat hadn't ended.", "products_less_reactants": {"enthalpy_at_298_K_kJ_per_mol": {"ωB97M-V": 112.6, "PBE0-D3(BJ)": 127.0, "r²SCAN-D4": 140.5, "ωB97M(2)": 123.7, "CCSD(T)": 121.6}, "agreement": "The 5 values agree on its sign. They span 28 kJ/mol, or 25% of ωB97M-V's.", "its_parts_kJ_per_mol": {"ωB97M-V electronic energy": 120.1, "spin–orbit shift": 0.3, "PBE0-D3(BJ) zero-point energy": -8.0, "heating to 298 K": 0.2}, "PBE0-D3(BJ)_entropy_at_298_K_J_per_mol_K": 137, "ωB97M-V_Gibbs_energy_at_1_bar_kJ_per_mol": {"298 K": 72, "500 K": 42, "700 K": 12}, "D3(BJ)_dispersion's_part_of_PBE0's_value_kJ_per_mol": 7.1}, "the_broken_bond_in_PBE0-D3(BJ)": {"ligand": "PH3", "distances_Å": {"Ag–P": 2.308}, "bond_order": 0.51, "relaxed_force_constant_N_per_m": 124, "ligand's_intrinsic_charge_e": 0.18, "ligand's_Bader_charge_e": 0.25, "electronic_energy_to_part_the_unrelaxed_fragments_kJ_per_mol": 141, "their_relaxation_afterwards_kJ_per_mol": {"the rest": -3, "the ligand": -4}}, "ceilings_on_the_rate": {"method": "A rough ceiling, as no path was searched: the equilibrium constant, times the rate at which the two products would rejoin if every collision of hard spheres 5 Å across did so, and at most kT/h. A barrier to rejoining, a change of spin or the need to line up makes the real rate lower, perhaps by powers of ten. It's the forward rate alone, in the high-pressure limit, so a small molecule at a reactor's pressure can be far slower, and a surface far faster. The rates aren't checked against measurements, and an error of 10 kJ/mol changes one 8-fold at 300 °C. The methods share their entropies, whose error can be tenfold too, and isn't in the spread.", "200 °C": {"log10_of_the_rate_per_s": {"ωB97M-V": 4.8, "PBE0-D3(BJ)": 3.2, "r²SCAN-D4": 1.7, "ωB97M(2)": 3.6, "CCSD(T)": 3.8}, "spread_across_methods_in_powers_of_ten": 3.1, "in_ωB97M-V": {"set_by": "the products' parting", "ΔH_kJ_per_mol": 110, "log10_of_the_prefactor_of_exp(−ΔH/RT)_per_s": 17.0}}, "300 °C": {"log10_of_the_rate_per_s": {"ωB97M-V": 7.0, "PBE0-D3(BJ)": 5.7, "r²SCAN-D4": 4.4, "ωB97M(2)": 6.0, "CCSD(T)": 6.2}, "spread_across_methods_in_powers_of_ten": 2.5, "in_ωB97M-V": {"set_by": "the products' parting", "ΔH_kJ_per_mol": 109, "log10_of_the_prefactor_of_exp(−ΔH/RT)_per_s": 16.9}}, "400 °C": {"log10_of_the_rate_per_s": {"ωB97M-V": 8.5, "PBE0-D3(BJ)": 7.4, "r²SCAN-D4": 6.3, "ωB97M(2)": 7.6, "CCSD(T)": 7.8}, "spread_across_methods_in_powers_of_ten": 2.2, "in_ωB97M-V": {"set_by": "the products' parting", "ΔH_kJ_per_mol": 107, "log10_of_the_prefactor_of_exp(−ΔH/RT)_per_s": 16.8}}}, "species": [{"species": "Ag(hfac)(PH3)", "name": "(hexafluoroacetylacetonato)(phosphine)silver", "formula": "C5H4AgF6O2P", "spin": "singlet", "starts_relaxed": {"by the learned potential": 40, "by DFT, until clearly higher": 3}, "in_PBE0-D3(BJ)": {"bonds_to_the_centre": [{"ligand": "hfac", "count": 1, "binds": "by 2 of its 2 possible donor atoms", "distances_Å": {"Ag–O": [2.217, 2.22]}, "sum_of_those_bonds'_orders": 0.34, "ligand's_intrinsic_charge_e": -0.81}, {"ligand": "PH3", "count": 1, "distances_Å": {"Ag–P": 2.308}, "bond_order": 0.51, "relaxed_force_constant_N_per_m": 124, "ligand's_intrinsic_charge_e": 0.18}], "angles_degrees": {"O–Ag–O": [83], "O–Ag–P": [138, 139]}, "centre's_charge_e": {"intrinsic": 0.63, "Bader": 0.53}, "dipole_moment_D": 7.6, "highest_filled_level_eV": -7.1, "orbital_gap_eV": 5.18, "zero_point_energy_kJ_per_mol": 245.3, "entropy_at_298_K_J_per_mol_K": 563, "strongest_harmonic_infrared_bands_[cm⁻¹,km/mol]": [[1186, 667], [1230, 466], [1281, 403], [1589, 320], [1720, 524]], "atoms_Å": "Ag 0.000 0.000 0.000; F 0.039 4.026 -3.803; C -0.730 3.236 -3.049; F -1.521 2.541 -3.870; F -1.508 4.025 -2.303; C 0.071 2.275 -2.146; O -0.657 1.543 -1.450; C 1.463 2.338 -2.212; C 2.311 1.530 -1.454; C 3.831 1.718 -1.642; F 4.399 2.055 -0.481; F 4.388 0.575 -2.052; F 4.145 2.661 -2.534; O 2.031 0.649 -0.620; H 1.908 3.050 -2.886; P -0.946 -1.529 1.446; H -1.721 -1.052 2.521; H -0.134 -2.422 2.172; H -1.868 -2.469 0.944"}}, {"species": "Ag(hfac)", "name": "(hexafluoroacetylacetonato)silver", "formula": "C5HAgF6O2", "spin": "singlet", "spins_tried": ["singlet", "triplet"], "starts_relaxed": {"by the learned potential": 30, "by DFT, until clearly higher": 5}, "in_PBE0-D3(BJ)": {"bonds_to_the_centre": [{"ligand": "hfac", "count": 1, "binds": "by 2 of its 2 possible donor atoms", "distances_Å": {"Ag–O": [2.201, 2.201]}, "sum_of_those_bonds'_orders": 0.43, "ligand's_intrinsic_charge_e": -0.78}], "angles_degrees": {"O–Ag–O": [90]}, "centre's_charge_e": {"intrinsic": 0.79, "Bader": 0.75}, "dipole_moment_D": 4.75, "highest_filled_level_eV": -7.44, "orbital_gap_eV": 4.45, "zero_point_energy_kJ_per_mol": 174.4, "entropy_at_298_K_J_per_mol_K": 490, "strongest_harmonic_infrared_bands_[cm⁻¹,km/mol]": [[1191, 674], [1233, 418], [1286, 344], [1548, 425], [1709, 413]], "atoms_Å": "Ag 0.000 0.000 0.000; F 0.811 1.097 5.278; C 1.409 0.657 4.170; F 1.887 -0.562 4.426; F 2.444 1.461 3.922; C 0.475 0.608 2.939; O 1.060 0.189 1.920; C -0.845 1.024 3.128; C -1.854 1.063 2.161; C -3.243 1.563 2.616; F -4.158 0.613 2.410; F -3.295 1.901 3.906; F -3.596 2.635 1.904; O -1.836 0.755 0.952; H -1.114 1.347 4.119"}}, {"species": "PH3", "name": "phosphine", "formula": "H3P", "smiles": "P", "spin": "singlet"}], "run_times": ["search over shapes, conformers and spins, with the learned potential OrbMol-v2, 3 runs (4 to 19 atoms): 8 to 145 s each on 4 vCPUs (AMD EPYC).", "PBE0-D3(BJ) relaxations and vibrations, in the DFT code (19 atoms): 455 s on 16 vCPUs (AMD EPYC).", "single points in four functionals, with PBE0's charges and bond orders, in the DFT code (19 atoms): 155 s on 16 vCPUs (AMD EPYC).", "PBE0-D3(BJ) relaxations and vibrations, in the DFT code (15 atoms): 1,056 s on 8 vCPUs (AMD EPYC).", "single points in four functionals, with PBE0's charges and bond orders, in the DFT code (15 atoms): 303 s on 8 vCPUs (AMD EPYC).", "PBE0-D3(BJ) relaxations and vibrations, in the DFT code (4 atoms): 8 s on 4 vCPUs (AMD EPYC).", "single points in four functionals, with PBE0's charges and bond orders, in the DFT code (4 atoms): 8 s on 4 vCPUs (AMD EPYC).", "PBE0 single points without and with spin–orbit coupling, in the DFT code, 2 runs (15 to 19 atoms): 24 to 46 s each on 8 vCPUs (AMD EPYC).", "CCSD(T) in a triple-zeta basis, and MP2 in a quadruple-zeta one, in the DFT code, 2 runs (15 to 19 atoms): 37 s each on one H200.", "PBE0 single points without and with spin–orbit coupling, in the DFT code (4 atoms): 3 s on 4 vCPUs (AMD EPYC).", "CCSD(T) in a triple-zeta basis, and MP2 in a quadruple-zeta one, in the DFT code (4 atoms): 4 s on 4 vCPUs (AMD EPYC).", "PBE0-D3(BJ) single points of the two unrelaxed fragments, in the DFT code (15 atoms): 35 s on 8 vCPUs (AMD EPYC)."]}